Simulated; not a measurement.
{"formula": "AuTa2F12", "space_group": "P-1", "property": "electronic permittivity and Born charges", "method": {"name": "HSE06 perturbation theory, with the ions held, on the structure from r²SCAN+rVV10, in its magnetic order", "program": "dft", "known_error": "In our tests of HSE06 on 15 magnetic insulators, beside four in which it gave no value or didn't finish, the electronic permittivity was typically 6% from the measured one, and no crystal's mean error was much over 10%, except in two compounds of Eu, whose values were 20 and 51% too high, but no tested crystal was made of layers or chains or had a moment on a 4d or 5d metal."}, "notes": ["The indices and the reflectance, at normal incidence, hold well below the gap and above the vibrations, and the polarisability is by Clausius and Mossotti's relation. A single permittivity is a mean over directions, and the single index and the reflectance follow from the mean electronic permittivity. The principal indices are listed lowest first, and the birefringence is their spread.", "Tensors have x along a and y in the plane of a and b, and a Born tensor is that of the atom at its site's listed position, with a row for each direction of the field. An element's sites are numbered in the structure's order.", "The structure's stability wasn't tested in HSE06.", "The values leave out spin–orbit coupling.", "The remaining notes are on the crystal's structure and ground state.", "Without a U, the gap in r²SCAN+rVV10 of a compound with moments on an open d shell can be several times too narrow.", "With spin–orbit coupling a gap in r²SCAN+rVV10 is usually too narrow, so it needn't be nearer the real one than the gap without.", "r²SCAN+rVV10 can choose the wrong magnetic order, or give one to a crystal that really has none."], "caution": "The crystal's structure or ground state is in some doubt; see the notes after the results.", "structure": {"cell": {"a": 4.973, "b": 5.268, "c": 8.708, "alpha": 78.97, "beta": 89.99, "gamma": 72.15}, "sites": [["Au", "1a", 0, 0, 0], ["Ta", "2i", 0.2435, 0.5437, 0.7199], ["F", "2i", 0.1289, 0.2311, 0.2755], ["F", "2i", 0.1563, 0.2929, 0.6229], ["F", "2i", 0.179, 0.3136, 0.9226], ["F", "2i", 0.3284, 0.754, 0.5438], ["F", "2i", 0.3141, 0.7672, 0.8703], ["F", "2i", 0.372, 0.6558, 0.2253]], "relaxed_in": "r²SCAN+rVV10", "starting_structure": "a guess, made by putting other elements into another crystal's structure, and relaxing or resizing it with learned potentials"}, "values": {"electronic_permittivity": 2.36, "refractive_index": 1.54, "principal_refractive_indices": [1.489, 1.556, 1.564], "birefringence": 0.074, "reflectance_below_the_gap": 0.045, "electronic_polarisability_Å3_per_formula_unit": 15.8, "electronic_permittivity_tensor": [[2.33, 0.01, -0.11], [0.01, 2.43, 0.02], [-0.11, 0.02, 2.32]], "born_charges_e": [{"site": "Au", "mean": 2.42, "tensor": [[2.23, 0.14, -0.37], [0.01, 2.96, 0.1], [-0.78, -0.03, 2.08]]}, {"site": "Ta", "mean": 5.33, "tensor": [[5.23, -0.11, -0.55], [0.19, 5.3, -0.04], [0.09, 0.2, 5.45]]}, {"site": "F1", "mean": -1.0, "tensor": [[-1.31, 0.54, 0.07], [0.54, -1.07, -0.11], [-0.05, -0.04, -0.64]]}, {"site": "F2", "mean": -0.97, "tensor": [[-0.77, -0.41, -0.2], [-0.47, -1.22, -0.37], [-0.34, -0.51, -0.92]]}, {"site": "F3", "mean": -1.21, "tensor": [[-1.06, -0.61, 0.73], [-0.62, -1.18, 0.79], [0.55, 0.59, -1.39]]}, {"site": "F4", "mean": -1.0, "tensor": [[-0.78, -0.2, 0.52], [-0.2, -0.72, 0.36], [0.5, 0.39, -1.52]]}, {"site": "F5", "mean": -1.19, "tensor": [[-0.71, 0.02, 0.03], [-0.05, -1.64, -0.97], [-0.04, -0.82, -1.22]]}, {"site": "F6", "mean": -1.15, "tensor": [[-1.72, 0.7, -0.41], [0.6, -0.94, 0.3], [-0.33, 0.21, -0.8]]}]}, "ground_state": {"method": "r²SCAN+rVV10", "program": "dft", "energy_above_hull_meV_per_atom": 19, "magnetic_order": "ferromagnetic", "kind_of_order_is_decided_in_this_method": false}, "notes_on_the_results": {"notes": ["The remaining notes are on the crystal's structure and ground state.", "The magnetic order is undecided, since the lowest states are too close to rank with confidence."]}, "run_times": {"this_property": ["HSE06 single point (15 atoms, 24 k-points, spin-polarised): 16 s on 16 vCPUs (AMD EPYC).", "HSE06 DFPT permittivity and Born charges with their ground state (15 atoms, 24 k-points, further k-points of its own for the field's response, spin-polarised): 7.0 min on 32 vCPUs (Intel Xeon).", "Together these used 3.8 vCPU-hours."]}}